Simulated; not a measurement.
{"property": "binding energies and charge levels of a defect pair", "host": "silicon", "formula": "Si", "space_group": "Fd-3m", "defect": "Sn on a site of Si next to an interstitial Na", "symbol": "Sn_Si–Na_i", "method": "The defects' values and the gaps are calculated by DFT, and not measured. The main ones are the hybrid HSE06's, with r²SCAN's beside them where those were obtained. The program is the DFT code, a plane-wave PAW code, at 420 eV, with one mean-value k-point in each supercell. In every functional the cell is held at r²SCAN's lattice, and the host's sites and the distances between them are r²SCAN's. At each charge r²SCAN relaxed many starts in the small cell (sites, bonds made or broken, spins and random moves), and the best of those in the main cell. HSE06 then relaxed the best few at the charges that might be stable, with further starts where a carrier might settle on one atom. In the main cell the lowest states' energies add r²SCAN's change from that k-point to a 2×2×2 mesh. Charged cells have Kumagai and Oba's correction (Phys. Rev. B 89, 195205), by our own code, with the static permittivity. Band edges are the perfect crystal's in the same functional, a hybrid's from a coarse mesh plus r²SCAN's change to a fine one, and they aren't shifted to the measured gap. As a check of the size, r²SCAN's lowest structures were relaxed again in the large cell. There is no spin–orbit coupling, dispersion term or vibrational energy. Each run's spin is collinear and fixed. Open shells with no net spin were tried only on dangling bonds in a covalent crystal, or where some moments had turned over by themselves. Holes on separate anions were mostly tried only with parallel spins, so their net spin is undecided.", "known_error": "Against 60 measured levels of pairs, most of them in Si and none a deep one in an oxide, this method's HSE06 missed by 0.09 eV on average and by at most 0.42, so close levels or spins may be in the wrong order, and 14 of the 60 came out metastable or at or beyond a band's edge. Against 18 measured binding energies HSE06 missed by 0.21 eV on average and by at most 0.74, nearly always binding too strongly. Other functionals' values weren't checked against measurements. Levels in wide-gap oxides and nitrides are probably less sure, since they move with the share of exact exchange. The large cell moved about 95% of r²SCAN's levels and bindings by 0.09 eV or less, though it tends to move a layered host's further. Searching 61 defects again, with three times the random moves, found a lower state in HSE06 for 5 of them, by 0.2 to 0.5 eV, and at 7 of 183 stable charges.", "definitions": "The two parts are nearest neighbours of their kinds of site, and an interstitial lies beside its partner or on an atom beside it. A binding energy is the separate parts' energy less the pair's, so it's positive where they attract. At a fixed charge the parts share it in the cheapest way that their counted states allow, which may leave a hole (h⁺) or an electron (e⁻) to the crystal. At a given Fermi level each has its own stable charge, and electrons come and go at that level. A neutral defect is the lowest of its neutral state and its charged ones with their carriers given to the crystal, at the band's edge or self-trapped. Each charge has the lowest sites, shape and spin that were found for it, so a level may join states on unlike sites. Levels are thermodynamic. Stable charges, structures and unlabelled values are HSE06's. A level at or just beyond an edge is of a localised state, and may lie inside the real gap, above all where HSE06's is too narrow. Another functional's values are for the same charges, from its own valence band, and may lie outside its own gap. They're left out where no such state was obtained in it, or its lowest isn't counted. A state isn't counted if a carrier has over 30% of its weight spread on the far half of the atoms, so shallow, hydrogen-like levels are missing, and such a donor or acceptor shows as charged across the gap. Nor is one in which the host breaks down at an extreme charge, by joining its anions with more holes than the parts bring or by further atoms leaving their sites, though most that have a milder charge's shape do count, as do most pairs with v_O at +2. Such states weren't searched in full. A state's energy is its cell's less the perfect cell's, with its electrons exchanged at the valence band's top and no reservoir for its atoms. Its nearest atoms are in Å from its middle. An atom's moment is the spin in its share of the cell, which can be a neighbour's dangling bond's. A small v is a vacancy.", "notes_with_values_in_HSE06_unless_they_name_another_method": [], "band_gap_eV": {"HSE06": 1.14, "r2SCAN": 0.77}, "binding_energies": {"at_fixed_charge": [{"reaction": "Sn_Si(0) + Na_i(+1) → Sn_Si–Na_i(+1)", "binding_eV": {"HSE06": 0.11, "r2SCAN": 0.12, "r2SCAN_in_the_large_cell": 0.13}}], "by_fermi_level_in_HSE06": [{"fermi_level": "the valence band's top", "reaction": "Sn_Si(0) + Na_i(+1) → Sn_Si–Na_i(+1)", "binding_eV": {"HSE06": 0.11}}, {"fermi_level": "mid-gap", "reaction": "Sn_Si(0) + Na_i(+1) → Sn_Si–Na_i(+1)", "binding_eV": {"HSE06": 0.11}}, {"fermi_level": "the conduction band's bottom", "reaction": "Sn_Si(0) + Na_i(+1) → Sn_Si–Na_i(+1)", "binding_eV": {"HSE06": 0.11}}], "between_neutral_defects_in_HSE06": {"binding_eV": {"HSE06": 0.11}, "with_their_carriers_in_the_crystal": ["Sn_Si–Na_i(+1)", "Na_i(+1)"]}}, "stable_charges_in_HSE06": [1], "charge_transition_levels": [], "parts_alone": {"Sn_Si": {"stable_charges_in_HSE06": [0], "charge_transition_levels": []}, "Na_i": {"stable_charges_in_HSE06": [1], "charge_transition_levels": []}}, "states": [{"method": "HSE06, with r²SCAN's change to the finer mesh in its energy", "charge": 1, "stable_for_fermi_levels_eV": [0.0, 1.14], "net_spin_μB": 0, "structure": "One Sn lies on a 4-fold site of Si, with 4 Si at 2.52 to 2.62 Å and 1 Na at 2.83 Å. One Na lies between the sites, with 9 Si at 2.51 to 2.80 Å and 1 Sn at 2.83 Å. Those two atoms are 2.83 Å apart.", "energy_eV": {"HSE06": -6877.051}, "of_which_Kumagai_Oba_correction_eV": 0.182, "nearest_atoms": ["Sn 0.00 1.42 0.00", "Na 0.00 -1.42 0.00", "Si 1.44 -2.88 -1.44", "Si -1.44 -2.88 1.45", "Si -1.49 2.80 1.49", "Si 1.49 2.80 -1.49", "Si -1.52 -0.08 -1.52", "Si 1.52 -0.08 1.52", "Si 0.00 -4.20 0.00", "Si -2.80 -1.45 0.00", "Si 0.00 -1.45 2.80", "Si 0.00 -1.45 -2.80", "Si 2.80 -1.45 0.00"], "next_state_found": {"method": "HSE06, with r²SCAN's change to the finer mesh in its energy", "higher_by_eV": {"HSE06": 0.02}, "net_spin_μB": 0, "structure": "One Sn lies on a 4-fold site of Si, with 4 Si at 2.48 to 2.62 Å and 1 Na at 2.61 Å. One Na lies between the sites, with 9 Si at 2.52 to 2.85 Å and 1 Sn at 2.61 Å. Those two atoms are 2.61 Å apart."}}], "search": {"charges_tried": [-1, 0, 1, 2, 3], "r2SCAN_relaxations_in_the_small_cell": 222, "r2SCAN_relaxations_in_the_main_cell": 14, "HSE06_relaxations": 2}, "host_crystal": {"lattice": "relaxed in r²SCAN", "primitive_cell_Å": ["0.0000 2.7221 -2.7221", "-2.7221 -2.7221 0.0000", "0.0000 2.7221 2.7221"], "atoms_Å": ["Si -2.0415 0.6805 -2.0416", "Si -0.6805 2.0416 2.0416"], "static_permittivity_in_r2SCAN_xx_yy_zz": [11.7, 11.7, 11.7], "supercells": {"small": {"atoms": 64, "nearest_image_Å": 10.9}, "main": {"atoms": 216, "nearest_image_Å": 16.3, "matrix": [[-3, -6, -3], [-3, 0, 3], [-3, 0, -3]], "k_point": [0.23, -0.23, -0.25]}, "large": {"atoms": 512, "nearest_image_Å": 21.8}}}, "run_times": ["search of many r²SCAN relaxations, four at a time, in the small cell, 8 runs (64 to 65 atoms): 388 to 939 s each on 16 vCPUs (AMD EPYC).", "r²SCAN relaxation, in the main cell, 15 runs: 70 to 375 s each on 8 vCPUs (AMD EPYC).", "HSE06 band edges, in the primitive cell (2 atoms): 7 s on 32 vCPUs (AMD EPYC).", "r²SCAN band edges, in the primitive cell, 2 runs (2 atoms): 6 to 14 s each on 32 vCPUs (AMD EPYC).", "HSE06 relaxation, in the main cell, 3 runs: 7 to 8 s each on one H100.", "r²SCAN single point, in the main cell on 2×2×2 k-points, 9 runs: 87 to 250 s each on 16 vCPUs (AMD EPYC).", "r²SCAN single point, in the main cell, 2 runs: 65 to 79 s each on 8 vCPUs (AMD EPYC).", "r²SCAN relaxation, in the large cell: 113 s on 32 vCPUs (AMD EPYC).", "r²SCAN relaxation, in the large cell: 8 s on one H100."]}